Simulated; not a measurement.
{"formula": "C2H12N2O16S3U2", "space_group": "P1", "property": "orbital make-up of the electronic states", "method": {"name": "r²SCAN+rVV10, with Löwdin's projections of the states", "program": "our DFT code", "known_error": "In our tests on 61 crystals, our DFT code and VASP agreed within 0.05 eV on a centre and 1 point on a share nine times in ten, but another choice of orbitals often changes a share by 10 to 60% of itself, and typically moves a centre by 0.1 eV, or by 0.3 for an early metal's d and 0.7 for a metal's p."}, "notes": ["Our DFT code projects the states on free atoms' orbitals, made orthogonal by Löwdin's method, and our own script averages over energy, so counts and shares are approximate.", "A shell's centre is the mean energy of the middle 80% of its filled states, over all its element's atoms, and its marks are the means around their 10% and 90% points. Its count includes its share of the bonds, so a formally empty shell has one too.", "Energies are from the valence-band top, and states are counted down to −12 eV. A shell may have gaps between its marks, so its centre is a mean and needn't be a level. Weight in a distant band can pull a mark far out, and the centre too.", "In reality the 5f states of U are much changed by spin–orbit coupling and by correlation, which are left out, so their figures are only a rough guide.", "The shares of the highest filled and the lowest empty state are means over any states that are degenerate with them. Those within 0.3 eV can differ, since a flatter band nearby can outweigh that state.", "The rest of the states lies in shells that aren't named, such as most elements' outer s, or in no orbital, as between the atoms. Most metals' empty p shells aren't projected on, so their neighbours' counts and shares take in part of that weight.", "The d shell of U is wide enough to take in part of the neighbours' states, so its weight in the filled states can be too high.", "The remaining notes are on the crystal's structure and ground state.", "Where empty 5f levels set the gap, that in r²SCAN+rVV10 can be far narrower than a hybrid functional's, and we haven't tested it against measurement.", "With spin–orbit coupling a gap in r²SCAN+rVV10 is usually too narrow, so it needn't be nearer the real one than the gap without."], "caution": "Some of these results are doubtful; see the notes after them.", "structure": {"cell": {"a": 8.387, "b": 9.733, "c": 9.781, "alpha": 89.81, "beta": 83.88, "gamma": 90.26}, "sites": [["N", "1a", -0.0018, -0.0065, 0.0011], ["N", "1a", 0.0045, 0.6143, 0.4359], ["N", "1a", 0.1452, 0.1466, 0.4362], ["N", "1a", 0.9621, 0.4901, 0.9586], ["H", "1a", 0.0294, 0.6498, 0.0844], ["H", "1a", 0.0094, 0.7141, 0.6266], ["H", "1a", 0.0243, 0.1618, 0.438], ["H", "1a", 0.0221, 0.1866, 0.0928], ["H", "1a", 0.0572, 0.9347, 0.924], ["H", "1a", 0.071, 0.5435, 0.3767], ["H", "1a", 0.0803, 0.1806, 0.9114], ["H", "1a", 0.0753, 0.479, 0.91], ["H", "1a", 0.1151, 0.5553, 0.6098], ["H", "1a", 0.1319, 0.0233, 0.6142], ["H", "1a", 0.1456, 0.2039, 0.6431], ["H", "1a", 0.1775, 0.0636, 0.3751], ["H", "1a", 0.1977, 0.7051, 0.5241], ["H", "1a", 0.206, 0.1079, 0.0272], ["H", "1a", 0.2019, 0.2332, 0.3936], ["H", "1a", 0.3174, 0.111, 0.5732], ["H", "1a", 0.8185, 0.6347, 0.072], ["H", "1a", 0.8816, 0.0069, 0.9801], ["H", "1a", 0.8934, 0.5722, 0.464], ["H", "1a", 0.8843, 0.4671, 0.8873], ["H", "1a", 0.9468, 0.703, 0.9317], ["H", "1a", 0.9455, 0.4201, 0.0372], ["H", "1a", 0.9871, 0.6996, 0.3768], ["H", "1a", 0.9933, 0.94, 0.0924], ["U", "1a", 0.4353, 0.8255, 0.2266], ["U", "1a", 0.4362, 0.4274, 0.8431], ["U", "1a", 0.689, 0.311, 0.3107], ["U", "1a", 0.6919, 0.9314, 0.7083], ["C", "1a", 0.0826, 0.1272, 0.009], ["C", "1a", 0.0878, 0.6502, 0.5584], ["C", "1a", 0.1881, 0.1192, 0.5773], ["C", "1a", 0.9373, 0.63, 0.0166], ["S", "1a", 0.3243, 0.7822, 0.8846], ["S", "1a", 0.328, 0.4689, 0.2059], ["S", "1a", 0.5656, 0.622, 0.5225], ["S", "1a", 0.5678, 0.1256, 0.0231], ["S", "1a", 0.7895, 0.286, 0.6556], ["S", "1a", 0.805, 0.9574, 0.3458], ["O", "1a", 0.2184, 0.8531, 0.8007], ["O", "1a", 0.2274, 0.4029, 0.3182], ["O", "1a", 0.2552, 0.3626, 0.7877], ["O", "1a", 0.264, 0.8953, 0.3267], ["O", "1a", 0.2901, 0.6181, 0.2071], ["O", "1a", 0.2888, 0.6319, 0.8902], ["O", "1a", 0.2945, 0.4109, 0.0716], ["O", "1a", 0.2988, 0.8372, 0.0277], ["O", "1a", 0.4584, 0.5592, 0.6343], ["O", "1a", 0.4637, 0.0586, 0.1355], ["O", "1a", 0.4663, 0.6872, 0.4258], ["O", "1a", 0.469, 0.1972, 0.9298], ["O", "1a", 0.4967, 0.7979, 0.8335], ["O", "1a", 0.502, 0.4527, 0.2191], ["O", "1a", 0.5195, 0.225, 0.3924], ["O", "1a", 0.5304, 0.0151, 0.6437], ["O", "1a", 0.5996, 0.7554, 0.1237], ["O", "1a", 0.6093, 0.4951, 0.9073], ["O", "1a", 0.6148, 0.3136, 0.6808], ["O", "1a", 0.631, 0.9287, 0.3486], ["O", "1a", 0.676, 0.2252, 0.0817], ["O", "1a", 0.6742, 0.7228, 0.5773], ["O", "1a", 0.6668, 0.0203, 0.9455], ["O", "1a", 0.6697, 0.5162, 0.45], ["O", "1a", 0.8227, 0.1499, 0.716], ["O", "1a", 0.8314, 0.2756, 0.5031], ["O", "1a", 0.8371, 0.097, 0.2847], ["O", "1a", 0.8475, 0.9598, 0.4898], ["O", "1a", 0.8598, 0.8532, 0.7725], ["O", "1a", 0.8646, 0.3944, 0.2287], ["O", "1a", 0.8859, 0.3927, 0.7091], ["O", "1a", 0.9033, 0.8565, 0.2659]], "relaxed_in": "r²SCAN+rVV10", "starting_structure": "a calculated one from the Materials Project"}, "values": {"filled_shells": {"N 2p": {"electrons_per_atom": 4.1, "centre_eV": -6.67, "lower_mark_eV": -9.5, "upper_mark_eV": -3.6}, "H 1s": {"electrons_per_atom": 0.6, "centre_eV": -5.75, "lower_mark_eV": -11.2, "upper_mark_eV": -2.6}, "U 6d": {"electrons_per_atom": 1.7, "centre_eV": -3.69, "lower_mark_eV": -7.4, "upper_mark_eV": -1.9}, "U 5f": {"electrons_per_atom": 2.6, "centre_eV": -1.67, "lower_mark_eV": -4.2, "upper_mark_eV": -0.4}, "C 2p": {"electrons_per_atom": 3.2, "centre_eV": -3.75, "lower_mark_eV": -6.6, "upper_mark_eV": -2.2}, "S 3p": {"electrons_per_atom": 1.2, "centre_eV": -6.06, "lower_mark_eV": -6.8, "upper_mark_eV": -3.5}, "O 2p": {"electrons_per_atom": 4.7, "centre_eV": -2.64, "lower_mark_eV": -6.6, "upper_mark_eV": -0.4}}, "shares_within_0.3_eV_of_the_valence_band_top_percent": {"O 2p": 91, "U 5f": 5, "the rest": 3}, "shares_within_0.3_eV_of_the_conduction_band_bottom_percent": {"U 5f": 95, "O 2p": 3, "the rest": 1}, "shares_of_the_highest_filled_state_percent": {"O 2p": 92, "U 5f": 5, "the rest": 2}, "shares_of_the_lowest_empty_state_percent": {"U 5f": 98, "O 2p": 1, "the rest": 1}}, "ground_state": {"method": "r²SCAN+rVV10", "program": "our DFT code", "energy_above_hull_meV_per_atom": 64, "magnetic_order": "none"}, "notes_on_the_results": {"notes": ["What a shell has below the lowest energy that is counted, as in the 2s bands of N, O and F, is left out, so its count can be short. That limit may run through a band here, so the marks and centres of H 1s may depend on it.", "The remaining notes are on the crystal's structure and ground state.", "The ground state's band edges weren't searched for again with spin–orbit coupling, so its gap with that may be too wide."]}, "run_times": {"this_property": ["Our DFT code, r²SCAN+rVV10 single point with density of states (74 atoms, 3×3×3 k-mesh, 252-point k-mesh for the density of states): 15 min on 16 vCPUs (AMD EPYC)."]}}